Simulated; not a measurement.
{"formula": "LaRh2SnGe", "space_group": "P4/nmm", "property": "optical response and colour of a metal", "method": {"name": "r²SCAN", "program": "dft", "known_error": "In our tests on 21 metals, its reflectance near 633 nm missed the measured one by 4 percentage points in the median, but by 19 to 28 in copper, TiN and AuAl₂, and in an earlier test by 38 in VN."}, "notes": ["The spectrum is that of independent particles, without local fields or spin–orbit coupling. The free electrons' damping isn't calculated, but taken as 0.1 eV. The transitions between bands are smeared by 0.1 eV, and their lifetimes, which would smooth peaks and dips, are left out.", "A reflectance is a flat surface's at normal incidence, and the colour is that of its mirror reflection in daylight. They and ε are means over polarisations. The film is free-standing and has that mean ε, and the sunlight is AM1.5G. The sphere is far smaller than the wavelength, and a value for a range is a mean over photon energy. The dip is the lowest clear local minimum from 390 to 750 nm, and its place is only rough.", "r²SCAN misplaces the f levels of La, so the transitions from or to them are unreliable.", "The lowest plasmon is taken as the first energy at which ε₁ rises through zero with an ε₂ under 2, or under 5 if that zero is sharp. The strongest peak of energy loss can lie far higher. Over 8 eV ε₁ often grazes zero, so the plasmon can be many eV wide, and another zero could have counted. Its energy hasn't been tested against measurement."], "values": {"unscreened_plasma_energy_of_free_electrons_eV": 4.13, "least_unscreened_plasma_energy_over_polarisations_eV": 3.08, "polarisation_of_plasmon_and_onset": "across c", "lowest_plasmon_eV": 14.35, "interband_onset_eV": null, "reflectance_percent": {"450 nm": 44, "550 nm": 48, "633 nm": 53, "650 nm": 53}, "permittivity_at_633_nm": {"ε1": -1.7, "ε2": 17}, "dip_in_reflectance": {"wavelength_nm": 480, "reflectance_percent": 41}, "interband_ε2": {"0.5 eV": 39, "0.75 eV": 45, "1 eV": 43, "1.25 eV": 26, "1.5 eV": 16, "2 eV": 16, "3 eV": 11, "5 eV": 8.7}, "plasmonic_quality_−ε1/ε2_at_633_nm": 0.1, "colour_CIELAB": {"L*": 75, "a*": 4, "b*": 5, "C*": 6}, "sunlight_absorbed_by_an_opaque_piece_percent": 44, "daylight_through_a_10_nm_film_percent": 33, "width_of_hyperbolic_range_eV": 0.0, "absorption_of_a_small_sphere_in_water_um2_per_um3": {"400 to 700 nm": 19, "700 to 1350 nm": 6.3}, "mean_interband_ε2_from_800_to_2500_nm": 34}, "structure": {"origin_choice": 2, "cell": {"a": 4.346, "c": 10.586}, "sites": [["La", "2c", 0.25, 0.25, 0.2391], ["Rh", "2a", 0.75, 0.25, 0], ["Rh", "2c", 0.25, 0.25, 0.6502], ["Sn", "2b", 0.75, 0.25, 0.5], ["Ge", "2c", 0.25, 0.25, 0.8804]], "relaxed_in": "r²SCAN", "starting_structure": "a guess, made by putting other elements into another crystal's structure, and relaxing or resizing it with learned potentials"}, "ground_state": {"method": "r²SCAN", "program": "dft", "energy_above_hull_meV_per_atom": 0, "magnetic_order": "none"}, "notes_on_the_results": {"notes": ["The free electrons' plasma energy is 4.13 eV (4.6 across c and 3.1 along c). The plasmon is given for light polarised across c, where the crystal conducts best. That polarisation's ε₁ first rises through zero at 1.60 eV, but with an ε₂ of 16 that is too damped to count as a plasmon. The lowest zero that is sharp, or has little loss, is the plasmon at 14.35 eV.", "Up to 8 eV, the mean ε₂ of the transitions between bands has a local peak of 47 at 0.8 eV. For light polarised across c, the ε₂ of the transitions between bands is already over 1 at 0.3 eV, the lowest energy that is looked at, so no onset is given. A clear window, in which it stays under 1 just above the plasmon, is looked for only where the plasmon lies under 5 eV.", "At 633 nm, depending on the polarisation, it reflects 56% across c and 46% along c, a contrast of 10 points.", "The absorption of a small sphere of it in water has no strong, clear peak between 0.5 and 5 eV, but rises to 50 μm² per μm³ by 5 eV. The sphere's plasmon needs ε₁ near −3.5 and a small ε₂.", "From 4.81 eV to 6.96 eV, ε₁ is negative for one polarisation and positive for another, and that is the widest of several such stretches. But to count as hyperbolic it has to be larger in size than ε₂ in both, and no such range is 0.05 eV wide. Within that stretch it comes nearest at 5.08 eV, where ε is 1.3 + 7.9i across c and −2.4 + 10i along c."]}, "run_times": {"this_property": ["r²SCAN single point with independent-particle optics (10 atoms, 294 k-points, 147-point k-mesh for the optics, 178 bands, k·p interpolation between the k-points): 71 s on 4 vCPUs (AMD EPYC)."]}}